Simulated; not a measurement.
{"formula": "Ra2LuAmO6", "space_group": "Fm-3m", "property": "relaxed structure and formation energy", "method": {"name": "r²SCAN", "program": "dft", "known_error": "On compounds of Pa to Cm in our tests, with or without rVV10, it missed over 50 measured formation enthalpies by 0.07 to 0.08 eV per atom and 147 volumes by 2.2% on average."}, "notes": ["DFT took every step of the relaxation. No distortion of lower symmetry was looked for, except any that an order of spins or orbitals brings, so the crystal may be unstable against one.", "The values with spin–orbit coupling rest on a further run, with no atom moved and the spins started along c. All the others leave it out. With Pa to Cm we haven't tested the coupling's effect on the formation energy against measurement, and it can differ much between functionals and between programs.", "The hull is built from a list of measured and predicted phases of these elements, in the same method. Most of those were relaxed by a learned potential and then loosely by DFT, which in a few left the potential's cell as it was.", "In our tests the cohesive energies of Th to Cm missed by up to 1 eV per atom.", "The density takes Am's mass number as 243.", "Our list of phases has no other structure of this formula, so none was compared.", "Nearly all the compounds of Am and Ra from which the hull is built are copies of like elements' compounds, so a missing competing phase is likelier than usual.", "A partly filled 5f shell has several states in r²SCAN, and a calculation can end in one that is up to 0.1 eV per atom above the lowest, with another gap and another ranking of the magnetic orders. In our tests against measurement, r²SCAN bound trivalent americium too weakly, by about 0.8 eV for each Am atom, and tetravalent by 0.4. So it can make americium divalent where it really isn't.", "The moments on americium are the spins alone, without the orbital moment, which opposes the spin and is usually as large or larger. The real moments on americium, and their order, may be quite different, or they may vanish.", "Radium and americium have no stable isotopes, so this crystal is radioactive.", "Its gap is called direct or indirect in the zone of the magnetic cell, which is twice as large as the crystal's primitive cell and folds its bands. r²SCAN puts the filled 5f levels of americium too high and the empty ones too low, so the real gap may be much wider than r²SCAN's, as it was by 1.5 to 2 eV in our tests of three dioxides.", "With spin–orbit coupling a gap in r²SCAN is usually too narrow, so it needn't be nearer the real one than the gap without.", "r²SCAN can choose the wrong magnetic order, or give one to a crystal that really has none."], "structure": {"cell": {"a": 8.679}, "sites": [["Ra", "8c", 0.25, 0.25, 0.25], ["Lu", "4a", 0, 0, 0], ["Am", "4b", 0.5, 0.5, 0.5], ["O", "24e", 0.2539, 0, 0]], "relaxed_in": "r²SCAN", "before_relaxation": {"source": "a guess, made by putting other elements into another crystal's structure, with its cell estimated from like compounds, by learned potentials and a fit to DFT's volumes", "left_out_as_compressed": true, "compared_with": "the relaxed cell, which is over 3% larger"}}, "values": {"formation_energy_eV_per_atom": -3.147, "energy_above_hull_meV_per_atom": 0, "cohesive_energy_eV_per_atom": 5.81, "band_gap_eV": 1.54, "gap_is_direct": false, "least_direct_gap_eV": 1.57, "density_g_per_cm3": 9.82, "volume_Å3_per_atom": 16.34, "magnetic_order": "antiferromagnetic", "kind_of_order_is_decided_in_this_method": true, "net_moment_μB_per_formula_unit": 0.0, "formation_energy_with_spin_orbit_eV_per_atom": -3.204, "band_gap_with_spin_orbit_eV": 1.32, "dimensions_of_bonding": 3, "is_polar": false, "nearest_neighbours_Å": {"Am–O": 2.14, "Lu–O": 2.2, "Ra–O": 3.07}, "neighbours": {"Ra": "12 O at 3.07 Å [RaO₁₂ cuboctahedron]", "Lu": "6 O at 2.20 Å [LuO₆ octahedron]", "Am": "6 O at 2.14 Å [AmO₆ octahedron]", "O": "1 Am at 2.14 Å, 1 Lu at 2.20 Å and 4 Ra at 3.07 Å"}, "shortest_distances_of_other_pairs_Å": {"Ra–Lu": 3.76, "Ra–Am": 3.76}, "lowest_mixture_of_other_formulas": [{"formula": "Ra3AmO6", "space_group": "P2_1/c", "share_of_atoms": 0.5, "formation_energy_eV_per_atom": -2.661, "structure_is_by_analogy": true}, {"formula": "Lu2O3", "space_group": "Ia-3", "share_of_atoms": 0.25, "formation_energy_eV_per_atom": -3.86, "structure_is_from": "the Materials Project"}, {"formula": "RaAmO3", "space_group": "R-3c", "share_of_atoms": 0.25, "formation_energy_eV_per_atom": -3.024, "structure_is_by_analogy": true}], "energy_above_that_mixture_meV_per_atom": -96}, "notes_on_the_results": {"notes": ["Through its 12 O, Ra shares faces with 6 Ra, 4 Lu and 4 Am, and corners with 12 Ra. Through its 6 O, Lu shares faces with 8 Ra, and corners with 6 Am. Through its 6 O, Am shares faces with 8 Ra, and corners with 6 Lu.", "The formation energy is relative to bcc Ra, hcp Lu (ferromagnetic in r²SCAN, unlike the real metal; the moments lower that metal by about 25 meV per Lu atom), distorted double hcp Am (antiferromagnetic in r²SCAN, unlike the real metal) and O₂ molecules.", "The relaxed crystal is itself among the listed phases, one built by analogy with a form of Ba₂LuUO₆."]}, "run_times": {"relaxation_and_ground_state": ["r²SCAN single point, 6 runs (spin-polarised): from 18 s (10 atoms, 4×4×4 k-mesh, light settings) to 45 s (20 atoms, 32 k-points, light settings) on 4 vCPUs (Intel Xeon), summing to 3.2 min.", "r²SCAN single point (20 atoms, 108 k-points, spin-polarised): 14 s on 16 vCPUs (Intel Xeon).", "r²SCAN relaxation (10 atoms, 4×4×4 k-mesh, spin-polarised, 5 steps): 67 s on 4 vCPUs (Intel Xeon).", "r²SCAN single point with band energies, 3 runs (20 atoms, 108 k-points, spin-polarised): from 30 s (bands at 22 k-points) to 37 s (bands at 35 k-points) on 16 vCPUs (Intel Xeon), summing to 1.7 min.", "r²SCAN single point with band energies (20 atoms, 25 k-points, bands at 8 k-points, spin-polarised): 55 s on 4 vCPUs (Intel Xeon).", "r²SCAN+SOC single point with band energies, 2 runs (20 atoms, 25 k-points): 81 s (bands at 8 k-points) and 32 min (with a search for the band edges over many further k-points) on 16 vCPUs.", "Together these used 9.6 vCPU-hours."]}}